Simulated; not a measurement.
{"film": "amorphous In–Zn oxide (In:Zn = 1:5)", "defect": "one added H", "method": "Plane-wave PAW DFT in VASP 6.6.1, with the potentials In_d, Ga_d_GW, Zn, O and H, at 450 eV, in a periodic amorphous cell of about 72 metal atoms, made self-consistent at the one k-point (¼, ¼, ¼). Each run begins with a rough one in PBEsol, which in a charged cell gives a BRMIX warning, as it starts from neutral atoms. Every run is a single point at a structure that r²SCAN relaxed in our DFT code, in a cell that a learned potential had quenched. A defect's structure is a minimum from a search about one site. It needn't be the lowest there, nor its charge the stable one. The cell has one defect for about 100 O, and a uniform background cancels any charge. Its O are matched to the perfect film's by the least movement, which also names any vacant site, and a distance from the defect is from the nearest of that site and its H. r²SCAN and LAK are meta-GGAs, and HSE06 is a screened hybrid. A quadrupole coupling, as NMR sees it, is C_Q = eQV_zz/h, where V_zz is the largest principal value in size of the electric field gradient at the nucleus, with the atoms at rest and no spin. η is that tensor's asymmetry, from 0 to 1, and near 1 the sign of C_Q means little. Q is 2.85783 for ²H, −25.58 for ¹⁷O, 772 for ¹¹⁵In, 107 for ⁷¹Ga and 122 for ⁶⁷Zn, in mb (Pyykkö, Mol. Phys. 116, 1328, 2018), the last good to 8%. The cores are frozen, so their polarisation is left out. The atoms described are any H, any hydroxyl's O, the nearest metal to any H on metal and, where electrons are trapped, the nearby metal or pair of metals whose spheres gain most s electrons in r²SCAN. Beside an H, those must also match the metals that hold the electrons in our DFT code. If that leaves no O or no metal, the most changed one is added, which is that within 4 Å whose 1s level the defect moves most, up or down. In, Ga and Zn count as bonded to O within 2.65, 2.35 and 2.5 Å, and to H within 2.45, 2.2 and 2.25, and H to O within 1.3.", "film's_making": "The film is modelled by 6 cubic, periodic and stoichiometric cells of 150 atoms, with no surface and no hydrogen of their own. A learned potential cooled each from a melt, at 30 K/ps from 1,900 to 700 K, at no pressure. Most compositions were cooled more slowly, but those like this one then tend to crystallise. 2 more of this film's cells were dropped for beginning to crystallise. r²SCAN relaxed the cells to zero pressure, though a cube keeps a shear stress of about 1 GPa, and aged them: it put a vacancy (neutral, and +2) or a proton at each O, or a hydride beside each metal atom, relaxed, undid that and relaxed again, and kept any form that was over 0.04 eV lower with no O–O or metal–metal bond. A wider search can still find lower ones. A sputtered or ALD film isn't made so, and its structure may differ.", "known_errors": "Against PySCF's r²SCAN with all electrons in 11 small molecules, the gradients at In, Ga and Zn were on average 10 to 12% too small with the usual potentials, and 2 to 4% with semicore ones, which free the next s and p shells. With either they were about 4% too small at O, and 3% too large at H. In four cells of amorphous InGaZnO₄, semicore potentials raised In's by 10%, Ga's by 9% and Zn's by 4%. No value here is corrected for that. In five defects' cells with the usual potentials, a cutoff of 600 eV or four k-points moved an element's in r²SCAN by under 1% on average. No larger cell was tried, and no second code has repeated a film.", "lab_check": "Against seven measured couplings of Zn, Ga and O in crystalline oxides and hydroxides, r²SCAN's median miss was 20%, which misses our bar of 15%, LAK's 20% and HSE06's 18%. r²SCAN's were 20 to 26% too small at three Ga, 43% at the one Zn, and up to 17% too large at three O. With semicore potentials, which we tried afterwards, its median miss was 18%. We found none at In or H, or in a film.", "series": "Quadrupole couplings: added H atoms in amorphous In–Zn oxide (In:Zn = 1:5)", "cell": {"name": "cell 2, site 101", "atoms_with_no_defect": "In12 Zn60 O78", "side_Å": 12.24, "film's_density_g/cm³": 5.92}, "charge": "−1", "hydrogen_is": "H on metal", "atoms_within_4_Å_of_the_defect_or_described_below,_by_their_numbers_in_this_cell,_xyz_in_Å": "H 150: 0.00 0.00 0.00; Zn 41: 1.32 0.97 0.23; Zn 28: -1.53 -0.98 -0.63; O 86: 0.09 -2.04 -1.35; O 101: 0.84 -0.65 2.25; O 110: 0.10 2.49 -0.34; In 9: 0.66 -2.29 0.87; O 73: -2.43 0.73 -0.12; Zn 24: -1.33 2.06 0.92; O 122: 2.36 0.32 -1.30; Zn 63: -1.02 1.78 -1.79; O 114: -1.43 -1.97 1.24; Zn 55: 1.07 -0.65 -2.47; O 142: -0.76 0.24 -2.94; O 118: -0.73 1.46 2.71; In 11: -1.29 -0.54 2.88; O 140: 2.58 1.72 1.43; Zn 51: 1.35 1.20 2.93; O 120: 2.67 -2.38 0.07; O 149: -2.62 -1.82 -2.09; Zn 69: -3.78 -0.15 1.14", "about_this_form": ["A wider search in r²SCAN has since found a lower form at this site and charge.", "This form came from a search for H on metal, which usually isn't the lowest at this charge: in r²SCAN a hydroxyl beside a metal–metal bond is often lower."], "nuclei": [{"nucleus": "²H of atom 150", "is": "an H on metal", "neighbours_(and_how_many_O_each_metal_has)": "Zn at 1.66 Å (3 O), Zn at 1.92 Å (4 O); nearest O at 2.45 and 2.49 Å", "C_Q_MHz": {"r²SCAN": 0.059, "LAK": 0.061, "HSE06": 0.063}, "η": {"r²SCAN": 0.14, "LAK": 0.13, "HSE06": 0.13}}, {"nucleus": "¹⁷O of atom 114", "is": "the most changed O within 4 Å", "neighbours_(and_how_many_O_each_metal_has)": "In at 2.10 Å (5 O), Zn at 2.12 Å (4 O), In at 2.15 Å (6 O), In at 2.18 Å (5 O)", "from_the_defect_Å": 2.73, "in_the_perfect_film": "In at 2.07 Å (5 O), In at 2.13 Å (6 O), Zn at 2.16 Å (5 O), In at 2.20 Å (6 O)", "moved_from_there_Å": 0.29, "in_the_perfect_film_in_r²SCAN": {"C_Q_MHz": 2.78, "η": 0.29}, "C_Q_MHz": {"r²SCAN": 1.9, "LAK": 1.81, "HSE06": 2.05}, "η": {"r²SCAN": 0.04, "LAK": 0.05, "HSE06": 0.08}}, {"nucleus": "⁶⁷Zn of atom 41", "is": "the nearest metal to an H on metal", "neighbours": "O at 1.90, 1.96 and 2.03 Å; H at 1.66 Å; nearest metal Zn at 2.71 Å", "from_the_defect_Å": 1.66, "in_the_perfect_film": "O at 1.93, 1.94, 2.03 and 2.04 Å; nearest metal Zn at 2.67 Å", "moved_from_there_Å": 0.4, "in_the_perfect_film_in_r²SCAN": {"C_Q_MHz": -15.6, "η": 0.41}, "C_Q_MHz": {"r²SCAN": -24.7, "LAK": -25.3, "HSE06": -26.2}, "η": {"r²SCAN": 0.84, "LAK": 0.83, "HSE06": 0.79}}], "other_atoms_within_4_Å": {"columns": "the atom (and its neighbours), its distance from the defect in Å, C_Q in MHz in the perfect film in r²SCAN, the same here in r²SCAN, LAK and HSE06, and η here in r²SCAN", "rows": ["Zn 28 (4 O and 1 H, was 5 O) 1.92 22.2 20.4 21.2 21.1 0.58", "O 86 (In3Zn2, was In2Zn2) 2.45 3.20 2.46 2.38 2.58 0.91", "O 101 (In3Zn, was In3Zn2) 2.49 2.41 -1.89 -1.78 -1.95 0.86", "O 110 (InZn3) 2.51 -2.51 -2.45 -2.25 -2.66 0.53", "In 9 (6 O) 2.54 91 118 117 123 0.83", "O 73 (Zn5, was InZn3) 2.54 -2.59 -1.08 -1.09 -1.06 0.98", "Zn 24 (4 O, was 5 O) 2.62 -14.5 -11.4 -11.6 -11.7 0.86", "O 122 (InZn3) 2.71 1.63 -2.19 -2.10 -2.37 0.41", "Zn 63 (5 O, was 4 O) 2.73 26.1 23.7 24.1 24.4 0.13", "Zn 55 (5 O) 2.77 -9.2 9.9 10.2 10.0 0.60", "O 142 (Zn4) 3.04 2.41 2.21 2.18 2.23 0.97", "O 118 (InZn3) 3.16 1.91 1.97 1.91 2.04 0.81", "In 11 (5 O, was 6 O) 3.20 90 135 134 144 0.21", "O 140 (Zn3, was Zn4) 3.42 3.44 3.47 3.22 3.62 0.90", "Zn 51 (5 O) 3.44 9.4 20.0 20.5 20.4 0.64", "O 120 (In3Zn) 3.58 3.30 2.94 2.79 3.10 0.88", "O 149 (InZn3) 3.82 -2.96 1.80 1.72 1.88 0.94", "Zn 69 (4 O) 3.95 -22.1 28.3 28.7 28.6 0.92"]}, "run_times": ["r²SCAN ground state, with core levels and field gradients, in VASP, 2 runs (150 to 151 atoms): 351 to 463 s each on 16 vCPUs (Intel Xeon).", "LAK ground state, with core levels and field gradients, in VASP (151 atoms): 713 s on 16 vCPUs (AMD EPYC).", "HSE06 ground state, with core levels and field gradients, in VASP (151 atoms): 3,063 s on 16 vCPUs (AMD EPYC)."]}